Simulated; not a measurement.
{"step": "Al(N(CH3)2)Br* → Al(N(CH3)2)* + Br*", "face": "γ-TiAl(110)", "about": "Part of a network of reactions for the thermal atomic layer deposition of TiAl on itself. The slab was cut from the crystal at rev-vdW-DF2's lattice (a = 2.808, c = 4.064 Å), and is 8.4 Å thick, with its lowest 57% of atoms held and Al outermost. Its indices are those of the usual four-atom cell, whose a is √2 times that one. In rev-vdW-DF2 it had the lowest surface energy, by only 1 to 3%, of 8 endings of 5 low-index faces that aren't polar, each in its smallest cell, at chemical potentials midway between those of the film's equilibria with its two neighbouring solids. In rev-vdW-DF2's tests of this slab with Cl, CO and an adatom, a finer k-mesh than the energies' moved an energy of adsorption by up to 0.02 eV (1.3%), a wider cell (where the site was the same) by 0.02 eV (1.4%), and more held layers by 0.09 eV (6.0%), where the percentages are of those energies' mean size. The film is taken to be this form of the crystal, though it may grow in another, or be amorphous. The clean slab has no moment in rev-vdW-DF2, but r²SCAN+rVV10 has a magnetic state that is 5 meV an atom lower, which isn't used.", "method": "Plane-wave PAW DFT in our DFT code. rev-vdW-DF2 made the structures and vibrations, from starts that learned potentials proposed, and r²SCAN+rVV10, optB88-vdW and RPBE are single points on those structures. optB88-vdW is close kin to rev-vdW-DF2, so their agreement shows little, and RPBE has no dispersion, so it binds large fragments too weakly. A star marks what is adsorbed. Each fragment is alone in its cell on a clean face, where a film that grows is crowded and rough. Energies are electronic, with no zero-point energy unless they say so. The slab is Al48Ti36, with its lowest 48 atoms held, in a cell of 1.37 nm² by 27.5 Å, with a dipole correction. Its k-mesh is 2×2 shifted for structures and 3×3 for energies, which are extrapolated from a Gaussian smearing of 0.2 eV. Each energy had a search for lower electronic states. rev-vdW-DF2's also tested for a magnet, and the other methods have spin only where it found one. Wavenumbers are with the slab held still, so by the reduced mass the stretch of a bond to one of its atoms is too low, by up to about half where that atom is much the lighter. Reactants and products are each at their lowest found, and apart, from runs that aren't among those timed here. Atoms count as bonded within 1.22 times the sum of their covalent radii plus 0.1 Å, and hollows of different stacking aren't told apart.", "search": "The learned potential PET-MAD began 18 scans and 40 guesses with the bonds half made, and refined the lowest, which it also tried at 24 other places. Another learned potential climbed from 32 copies of the lowest tops. DFT tried 4 of the lowest paths, and a lower one may exist. Moves between sites and conformers are taken to be faster than the step. One calculator jumped between all these structures, which is the likely cause of any warning on its trajectory's energy.", "known_errors": ["Against 15 barriers of small molecules on Ru, Rh, Ir and NiAl, derived from measurements (three are those of functionals that match molecular beams, one of them RPBE), the mean absolute error was 0.41 eV (46% of the mean size) in rev-vdW-DF2, 0.50 (55%) in r²SCAN+rVV10, 0.35 (39%) in optB88-vdW and 0.16 (18%) in RPBE. On average rev-vdW-DF2 put the 7 from the gas 0.56 eV (77%) too low, the 5 splittings on the surface 0.29 eV (31%) too low and the 3 recombinations 0.28 eV (22%) too high. In rev-vdW-DF2, 29 differences between them of over 0.2 eV (0.87 on average) were 58% off, and 86% had the right sign. So rev-vdW-DF2 missed our pass mark (0.2 eV and 25%, with differences under 50% off and 85% right in sign). RPBE met it. Trends between faces are barely tested. No measured case had a halogen, a precursor or a large ligand, or was on Mo or a silicide.", "In all 26 whole reactions that were checked against tabulated enthalpies (of metal halides, carbonyls and RuO₄), all four methods put the way from the gaseous precursor to the film too far uphill, by a mean 1.6 to 1.9 eV a molecule (47% to 57% of the mean size). Their spread doesn't show this error, and how it's shared among the steps is unknown.", "A random 162 steps were searched again on PET-MAD alone, about three times as hard and from another seed. In rev-vdW-DF2 its top was over 0.1 eV lower (about 14% of a typical barrier) in 24, and that much higher in 11. Only 10 of the lower ones were converged saddles that lead to the products, and those were at most 0.5 eV lower.", "As a test of the program alone, VASP made r²SCAN+rVV10 single points on the same structures for 1099 steps of smaller fragments without spin. Its barriers differed from our DFT code's by a mean 0.004 eV (0.6% of their mean size), and by at most 0.03."], "outcome": "The top is a saddle that was converged on DFT's forces, with a negative curvature along its mode. DFT relaxations from its two sides gave the structures before and after it. Those could stop at 0.05 eV/Å, so either may be a shelf and no true minimum.", "top_above_the_reactants_eV": {"rev-vdW-DF2": 0.74, "r²SCAN+rVV10": 0.85, "optB88-vdW": 0.75, "RPBE": 0.75, "range": "0.11 eV, 14% of their mean size (0.11 eV without RPBE)"}, "reaction_energy_eV": {"rev-vdW-DF2": 0.77, "r²SCAN+rVV10": 0.87, "optB88-vdW": 0.8, "RPBE": 0.78, "range": "0.10 eV, 12% of their mean size (0.10 eV without RPBE)", "signs": "agree"}, "rates": {"about": "By transition-state theory, at kT/h over the highest in free energy of the top and the two sides, with no tunnelling, diffusion or count of equivalent paths. Where two fragments meet, a constant is per site, and is to be multiplied by both coverages. The adsorbate's atoms vibrate harmonically on a rigid slab, with imaginary modes and those under 50 cm⁻¹ raised to that, which understates the entropy of what is loosely bound.", "°C": [200, 300, 400], "forward": {"rev-vdW-DF2_zero_point_change_to_the_top_eV": -0.02, "rev-vdW-DF2_prefactor_over_the_top_at_300_°C_per_s": "3.0e+12", "log10_rate_constant_per_s": {"rev-vdW-DF2": [4.8, 6.2, 7.1], "r²SCAN+rVV10": [3.6, 5.2, 6.3], "optB88-vdW": [4.7, 6.0, 7.0], "RPBE": [4.7, 6.1, 7.0], "range": [1.2, 1.0, 0.8], "range_without_RPBE": [1.2, 1.0, 0.8]}}, "backward": {"rev-vdW-DF2_zero_point_change_to_the_top_eV": 0.0, "rev-vdW-DF2_prefactor_over_the_top_at_300_°C_per_s": "2.1e+12", "log10_rate_constant_per_s": {"rev-vdW-DF2": [12.7, 12.7, 12.6], "r²SCAN+rVV10": [12.6, 12.6, 12.5], "optB88-vdW": [12.9, 12.8, 12.7], "RPBE": [12.7, 12.6, 12.6], "range": [0.3, 0.2, 0.2], "range_without_RPBE": [0.3, 0.2, 0.2]}}}, "in_rev-vdW-DF2": {"apart": {"Al(N(CH3)2)Br*": "Al to 4 Al and 1 Ti; N to 1 Al", "Al(N(CH3)2)*": "Al to 4 Al and 1 Ti; N to 1 Al", "Br*": "Br to 2 Al"}, "along_the_path": {"before": {"eV_against_the_top_on_the_structures_mesh": -0.73, "parting_Al1–Br2_Å": 2.35, "bonded": "Al to 4 Al and 1 Ti; N to 1 Al"}, "top": {"eV_against_the_top_on_the_structures_mesh": 0.0, "parting_Al1–Br2_Å": 3.62, "bonded": "Al to 4 Al and 1 Ti; Br to 2 Al; N to 1 Al"}, "after": {"eV_against_the_top_on_the_structures_mesh": -0.02, "parting_Al1–Br2_Å": 3.99, "bonded": "Al to 4 Al and 2 Ti; Br to 2 Al; N to 1 Al"}}, "at_the_top": {"bonds_to_the_slab_Å": {"Al1–Ti(s)": [2.52], "Al1–Al(s)": [2.6, 2.65, 2.96, 2.98], "Br2–Al(s)": [2.5, 2.94], "N7–Al(s)": [2.15]}, "own_bonds_Å": {"Al1–N7": 1.93, "C3–N7": 1.48, "N7–C8": 1.48}, "bader_charge_e": -1.42, "bader_charges_e": {"Al1": 0.25, "Br2": -0.79, "C3": 0.3, "N7": -1.5, "C8": 0.29}, "work_function_eV": {"clean": 4.29, "with_it": 4.0}, "d_band_centre_of_the_bonded_atoms_when_clean_eV": 1.13, "largest_move_of_a_slab_atom_Å": 0.27, "wavenumbers_cm-1": "39i 36 81 88 98 132 166 185 220 245 259 272 342 388 535 890 1019 1074 1098 1130 1207 1385 1410 1414 1435 1437 1453 2897 2898 2953 2962 2970 2992", "structure_Å": "Al1 0.00 0.00 1.09; Br2 1.84 -2.85 2.34; C3 -2.23 -0.15 3.03; H4 -3.18 0.34 3.29; H5 -1.69 -0.40 3.96; H6 -2.47 -1.09 2.51; N7 -1.42 0.73 2.17; C8 -1.12 1.98 2.89; H9 -0.47 2.63 2.29; H10 -0.62 1.77 3.85; H11 -2.06 2.53 3.11; Ti(s) -0.05 -0.43 -1.39; Al(s) -2.05 -1.83 -0.07; Al(s) 2.15 -1.78 0.11; Al(s) -2.22 1.00 0.19; Al(s) 2.22 1.00 0.05; Al(s) 2.04 -4.65 0.03"}}, "notes": ["In rev-vdW-DF2, optB88-vdW, RPBE the top lies below the reactants or the products, so the barrier is only the rise to the higher of those."], "run_times": ["a search for a fragment's poses with the learned potential PET-MAD (95 atoms): 982 s on 16 vCPUs (Intel Xeon).", "a search for a step's saddles with the learned potential PET-MAD (95 atoms): 920 s on 16 vCPUs (Intel Xeon).", "rev-vdW-DF2 search for a saddle and its ends in our DFT code, with the learned potential PET-MAD choosing the steps, 2 runs (95 atoms): 307 to 2,402 s each on 16 vCPUs (AMD EPYC, Intel Xeon).", "rev-vdW-DF2 relaxation of a slab in our DFT code (84 atoms): 24 s on 16 vCPUs (AMD EPYC).", "rev-vdW-DF2 single point on a slab in our DFT code, with a search for lower electronic states, 3 runs (84 to 95 atoms): 22 to 315 s each on 16 vCPUs (AMD EPYC).", "r²SCAN+rVV10 single point on a slab in our DFT code, with a search for lower electronic states, 2 runs (84 to 95 atoms): 122 to 158 s each on 16 vCPUs (AMD EPYC).", "optB88-vdW single point on a slab in our DFT code, with a search for lower electronic states, 2 runs (84 to 95 atoms): 37 to 102 s each on 16 vCPUs (AMD EPYC, Intel Xeon).", "RPBE single point on a slab in our DFT code, with a search for lower electronic states, 2 runs (84 to 95 atoms): 27 to 36 s each on 16 vCPUs (AMD EPYC).", "searches for saddles and their ends with a learned potential, and not DFT (95 atoms): 32 s on one shared H100.", "rev-vdW-DF2 force constants of an adsorbate by finite differences in our DFT code, 2 runs (95 atoms): 606 to 1,072 s each on 16 vCPUs (AMD EPYC, Intel Xeon)."]}